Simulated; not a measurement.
{"formula": "Ni9SnSi2", "space_group": "P4/mmm", "property": "orbital make-up of the electronic states", "method": {"name": "r²SCAN, with Löwdin's projections of the states", "program": "our DFT code", "known_error": "In our tests on 61 crystals, our DFT code and VASP agreed within 0.05 eV on a centre and 1 point on a share nine times in ten, but another choice of orbitals often changes a share by 10 to 60% of itself, and typically moves a centre by 0.1 eV, or by 0.3 for an early metal's d and 0.7 for a metal's p."}, "notes": ["Our DFT code projects the states on free atoms' orbitals, made orthogonal by Löwdin's method, and our own script averages over energy, so counts and shares are approximate.", "A shell's centre is the mean energy of the middle 80% of its filled states, over all its element's atoms, and its marks are the means around their 10% and 90% points. Its count includes its share of the bonds, so a formally empty shell has one too.", "Energies are from the Fermi level, and states are counted down to −12 eV, or −17 for Sn 5s, Sn 5p and Si 3p. A shell may have gaps between its marks, so its centre is a mean and needn't be a level. Weight in a distant band can pull a mark far out, and the centre too.", "Densities of states are of both spins, and are converged to about 5%, except beside narrow peaks and in dips. Those at the Fermi level are averaged over about 0.1 eV, so beside a steep edge they take in its tail.", "The rest of the states lies in shells that aren't named, such as most elements' outer s, or in no orbital, as between the atoms. Most metals' empty p shells aren't projected on, so their neighbours' counts and shares take in part of that weight.", "These states are calculated without spin–orbit coupling, which would split Sn 5p."], "caution": "The crystal's structure or ground state is in some doubt; see the notes after the results.", "values": {"filled_shells": {"Ni 3d": {"electrons_per_atom": 8.9, "centre_eV": -2.09, "lower_mark_eV": -4.1, "upper_mark_eV": -0.7}, "Sn 5s": {"electrons_per_atom": 1.5, "centre_eV": -8.68, "lower_mark_eV": -11.0, "upper_mark_eV": -2.8}, "Sn 5p": {"electrons_per_atom": 2.9, "centre_eV": -4.8, "lower_mark_eV": -7.8, "upper_mark_eV": -2.2}, "Si 3p": {"electrons_per_atom": 3.0, "centre_eV": -5.09, "lower_mark_eV": -7.5, "upper_mark_eV": -2.4}}, "states_at_the_fermi_level_per_eV_per_atom": 0.42, "mean_states_per_eV_per_atom_in_ranges_from_the_fermi_level": {"−1.5 to 0 eV": 1.87, "−0.3 to 0 eV": 0.7, "0 to 0.3 eV": 0.31, "0 to 1.5 eV": 0.43}, "shares_at_the_fermi_level_percent": {"Ni 3d": 94, "Si 3p": 3, "Sn 5p": 2, "the rest": 2}, "states_at_the_fermi_level_per_eV_per_atom_of_its_element": {"Ni 3d": 0.52, "Sn 5s": 0.001, "Sn 5p": 0.079, "Si 3p": 0.073}}, "structure": {"cell": {"a": 3.554, "c": 10.562}, "sites": [["Ni", "1a", 0, 0, 0], ["Ni", "2e", 0, 0.5, 0.5], ["Ni", "2g", 0, 0, 0.3412], ["Ni", "4i", 0, 0.5, 0.1837], ["Sn", "1c", 0.5, 0.5, 0], ["Si", "2h", 0.5, 0.5, 0.3399]], "relaxed_in": "r²SCAN", "starting_structure": "a calculated one from the Alexandria database"}, "ground_state": {"method": "r²SCAN", "program": "our DFT code", "energy_above_hull_meV_per_atom": 16, "magnetic_order": "ferromagnetic", "kind_of_order_is_decided_in_this_method": false}, "notes_on_the_results": {"notes": ["Within 1.5 eV of the Fermi level the density of states, per eV and atom and averaged over about 0.1 eV, is highest (3.24) at −1.30 eV. It stays above half of that from −1.73 to −0.73 eV, which reaches beyond those 1.5 eV. Within 1.5 eV of the Fermi level it is lowest (0.26) at +0.20 eV.", "The remaining notes are on the crystal's structure and ground state.", "The magnetic order is undecided, since the lowest states are too close to rank with confidence. DFT often gives a metal weak moments that the real one lacks, so this one's may not be real."]}, "run_times": {"this_property": ["Our DFT code, r²SCAN single point with density of states (12 atoms, 400 k-points, 2,527-point k-mesh for the density of states, spin-polarised): 77 s on 16 vCPUs (AMD EPYC)."]}}